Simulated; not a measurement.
{"formula": "Mg2Pt3Al", "space_group": "Cmmm", "property": "plasma frequency and Fermi velocity", "method": {"name": "r²SCAN", "program": "The DFT code and BoltzTraP2 26.3.1", "known_error": "In our tests on 28 metals, its plasma frequencies missed the measured ones by 13% in the median and were mostly too high, most of all in the magnets Fe and FeSn, at 1.7 and 2.6 times the measured."}, "notes": ["The sums over the Fermi surface are at 300 K, without spin–orbit coupling. The plasma frequency is Drude's, unscreened. All electrons are taken to have one mean free path λ, which isn't calculated. Correlations that make electrons heavier are left out."], "caution": "Some of these results are doubtful; see the notes after them.", "structure": {"cell": {"a": 4.129, "b": 12.398, "c": 7.063}, "sites": [["Mg", "2a", 0, 0, 0], ["Mg", "2d", 0, 0, 0.5], ["Mg", "4i", 0, 0.3329, 0], ["Pt", "4l", 0, 0.5, 0.2623], ["Pt", "8n", 0, 0.169, 0.2699], ["Al", "4j", 0, 0.335, 0.5]], "relaxed_in": "r²SCAN", "starting_structure": "a calculated one from the Alexandria database"}, "values": {"plasma_frequency_eV": 6.55, "rms_fermi_velocity_1e5_m_per_s": 11.2, "resistivity_times_mean_free_path_1e-16_ohm_m2": 13.6, "lowest_plasma_frequency_eV": 5.67, "highest_plasma_frequency_eV": 7.87, "resistivity_times_mean_free_path_along_best_axis_1e-16_ohm_m2": 9.25, "resistivity_times_mean_free_path_along_worst_axis_1e-16_ohm_m2": 18.6}, "ground_state": {"method": "r²SCAN", "program": "dft", "energy_above_hull_meV_per_atom": 0, "magnetic_order": "none"}, "notes_on_the_results": {"notes": ["The plasma frequency is 7.87 eV along c, 5.88 along a and 5.67 along b, with a root mean square of 6.55. On their own k-mesh, these sums have 0.20 states per eV and atom at the Fermi level.", "The resistivity times λ is 9.25 × 10⁻¹⁶ Ω m² along c, 17.0 along a and 18.6 along b, with a harmonic mean of 13.6.", "A check of the slopes at some points suggests that the interpolation makes the plasma frequency about 3% too low."]}, "run_times": {"this_property": ["r²SCAN single point with band energies, 23 runs (12 atoms, 240 k-points): from 8 s (bands at 83 k-points) to 28 s (bands at 1,056 k-points) on 16 vCPUs (AMD EPYC), summing to 7.7 min.", "BoltzTraP2, band interpolation and Boltzmann transport, 4 runs (12 atoms, 7 bands): from 10 s (83 irreducible k-points) to 18 s (1,326 irreducible k-points) on 4 vCPUs (AMD EPYC), summing to 50 s.", "BoltzTraP2, band interpolation and Boltzmann transport, 2 runs (12 atoms, 7 bands): 50 s (3,496 irreducible k-points) and 5.5 min (9,504 irreducible k-points) on 32 vCPUs (AMD EPYC).", "Together these used 5.5 vCPU-hours."]}}